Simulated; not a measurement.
{"formula": "NaCa2Cl5", "space_group": "Cmcm", "property": "refractive index and optical absorption", "method": {"name": "r²SCAN+rVV10 by independent particles, moved to HSE06's gap, without excitons, local fields, phonons or spin–orbit coupling", "program": "dft", "known_error": "In our tests on 54 crystals with direct gaps over 1.2 eV, it missed the refractive index measured below the gap by 3% on average, while Abbe numbers were about a quarter too high, and absorption near the edge was often only half the measured."}, "notes": ["The onsets rest on HSE06's gap, which is too narrow in such halides, and leave out excitons, which lower a real edge and so take back part of that error. In our tests on five, that gap lay from 1.5 eV under the measured edge of absorption to 0.3 above it.", "The remaining notes are on the crystal's structure and ground state.", "The gap of a halide in r²SCAN+rVV10 is typically 25 to 35% too narrow, by our tests."], "structure": {"cell": {"a": 5.367, "b": 13.18, "c": 13.382}, "sites": [["Na", "4c", 0, 0.2076, 0.25], ["Ca", "8f", 0, 0.1403, 0.5612], ["Cl", "4c", 0, 0.7739, 0.25], ["Cl", "8f", 0, 0.052, 0.1192], ["Cl", "8f", 0, 0.318, 0.0589]], "relaxed_in": "r²SCAN+rVV10", "starting_structure": "a calculated one from the Alexandria database"}, "values": {"refractive_index_at_long_wavelengths": 1.59, "electronic_permittivity": 2.53, "refractive_index_at_589_nm": 1.61, "refractive_index_at_589_nm_by_polarisation": {"along a": 1.6, "along b": 1.61, "along c": 1.61}, "birefringence_at_long_wavelengths": 0.014, "birefringence_at_589_nm": 0.015, "abbe_number": 45, "onset_of_direct_absorption_at_1_per_μm_eV": 7.06, "onset_above_band_gap_eV": 0.43, "onset_of_direct_absorption_at_10_per_μm_eV": 7.34, "direct_absorption_at_589_nm_per_μm": 0, "efficiency_of_an_ideal_solar_cell_0.5_μm_thick_by_direct_absorption_percent": 0.0}, "ground_state": {"method": "r²SCAN+rVV10", "program": "dft", "energy_above_hull_meV_per_atom": 51, "magnetic_order": "none"}, "notes_on_the_results": {"notes": ["Every transition is moved up by 0.74 eV, which makes the least direct gap 6.63 eV, as in HSE06. That is also its band gap.", "The transition across r²SCAN+rVV10's least direct gap, at Γ, is allowed: its Kane energy 2|p|²/m is 1.05 eV, as a mean over polarisations (0.00 along a, 0.00 along b and 3.1 along c).", "Direct absorption that is under 1 per μm, but can still matter in a thick piece, begins at the least direct gap of 6.63 eV.", "Some polarisation reaches 1 per μm at 6.68 eV, and at 7.21 eV all of them do, a spread of 0.53 eV. By axis, it is first reached at 7.21 eV along a, 7.12 eV along b and 6.68 eV along c.", "Up to 14 eV, the mean ε₂, smoothed by 0.1 eV, has peaks of 3.7 at 8.1 eV, 3.7 at 10.1 eV and 2.7 at 13.6 eV."]}, "run_times": {"this_property": ["HSE06 single point with band energies (16 atoms, 12 k-points, bands at 3 k-points): 22 s on 16 vCPUs (AMD EPYC).", "r²SCAN+rVV10 single point with independent-particle optics (16 atoms, 48 k-points, 24-point k-mesh for the optics, 175 bands, k·p interpolation between the k-points): 61 s on 4 vCPUs (AMD EPYC).", "r²SCAN+rVV10 single point with independent-particle optics (16 atoms, 48 k-points, 1 k-point for the optics, 72 empty bands): 25 s on 4 vCPUs (AMD EPYC).", "Together these used 12 vCPU-minutes."]}}